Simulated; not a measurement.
{"formula": "SrIr4B4", "space_group": "P4_2/n", "property": "surface energy and work function", "of": {"face": "(1 0 0)", "terminations": ["Sr, with Ir at 0.85 Å beneath it as cut", "Ir, with IrB at 0.35 Å beneath it as cut"]}, "method": {"name": "r²SCAN on a slab", "program": "dft", "known_error": "In our r²SCAN tests, work functions were 0.2 eV too low on average and up to 0.7 (37 faces of 16 crystals), and five elements' mean surface energies within 21% of measurement; compounds' are untested."}, "notes": ["The surface stress is rough: in our test on one face of a metal, it went from 0.8 to 1.9 N/m with the mesh and the thickness.", "The slab's two sides differ, so its energy and stress are their means, and any pair of numbers is in the order of the terminations.", "The slab is bare and stoichiometric. A learned potential (PET-OMat) chose its cut and starting positions, from which r²SCAN relaxed it, with its middle held. A reconstruction may have been missed, and no other thickness was tried.", "The values leave out spin–orbit coupling."], "structure": {"origin_choice": 2, "cell": {"a": 7.701, "c": 3.95}, "sites": [["Sr", "2a", 0.25, 0.25, 0.25], ["Ir", "8g", 0.0958, 0.6391, 0.146], ["B", "8g", 0.0291, 0.9077, 0.145]], "relaxed_in": "r²SCAN", "starting_structure": "a calculated one from the Alexandria database", "slab": {"atoms": 36, "thickness_A": 15.4, "surface_cell": {"a": 3.95, "b": 7.7, "gamma": 90.0}}}, "values": {"mean_surface_energy_J_per_m2": 1.7, "work_function_eV": [2.25, 5.59], "mean_tensile_surface_stress_averaged_over_directions_N_per_m": -0.1, "outer_atoms_move_out_from_slab_middle_A": [{"Sr": -0.12}, {"Ir": -0.32}]}, "ground_state": {"method": "r²SCAN", "program": "dft", "energy_above_hull_meV_per_atom": 0, "magnetic_order": "none"}, "notes_on_the_results": {"notes": ["The cut breaks 19.7 Ir–Ir (2.86 to 2.93 Å), 13.1 Sr–B (2.92 to 3.16 Å), 13.1 Sr–Ir (3.20 to 3.25 Å) and 6.6 Ir–B (2.13 Å) bonds per nm², besides 6.6 Sr–B (3.44 Å) contacts, for the two new faces together.", "Another cut of this face gives 1.51 J/m²."]}, "run_times": {"this_property": ["The learned potential PET-OMat, first guess at the structure, which DFT may not use (18 atoms): 8 s on 4 vCPUs (AMD EPYC).", "The learned potential PET-OMat, screening and relaxations of candidate slabs, 3 runs (at most 112 atoms): from 70 s (1 face) to 5.4 min (13 faces) on 16 vCPUs, summing to 7.9 min.", "r²SCAN relaxation in a fixed cell, 3 runs (cell with vacuum): from 2.2 min (72 atoms, 25 k-points, 6 steps) to 3.3 min (90 atoms, 20 k-points, 7 steps) on 16 vCPUs (AMD EPYC), summing to 8.1 min.", "r²SCAN single point, 4 runs: from 31 s (18 atoms, 1,134 k-points) to 2.6 min (72 atoms, 56 k-points, cell with vacuum) on 16 vCPUs (AMD EPYC), summing to 7.3 min.", "r²SCAN single point, 3 runs: from 2.4 min (18 atoms, 1,008 k-points) to 3.3 min (36 atoms, 504 k-points) on 4 vCPUs (Intel Xeon), summing to 8.3 min.", "r²SCAN relaxation in a fixed cell (72 atoms, 20 k-points, cell with vacuum, 7 steps): 2.6 min on 16 vCPUs (Intel Xeon).", "r²SCAN single point (72 atoms, 35 k-points, cell with vacuum): 1.9 min on 16 vCPUs (Intel Xeon).", "Together these used 8.0 vCPU-hours.", "These runs were for 4 cuts of its faces together."]}}